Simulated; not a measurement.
{"formula": "Mn3Ge", "space_group": "P6_3/mmc", "property": "lattice thermal conductivity", "of": {"temperature_K": 600}, "method": {"name": "the phonons' Boltzmann equation with three-phonon, four-phonon and isotope scattering but none by electrons or spins, and wave-like tunnelling between branches, on forces from r²SCAN", "program": "The DFT code, phono3py 4.13 and FourPhonon 1.3, with our own scripts for the force constants", "known_error": "In our test on six metals, against the lattice's part in published calculations that have the electrons' scattering, three came within 15% and three were about 2 to 4 times too high, and four carbides and nitrides that we checked for their high values were 4 to 9 times too high."}, "notes": ["The conductivity is a mean over directions, for the perfect lattice as it is at 0 K, whether or not that survives to this temperature.", "The force constants were fitted to the forces in 74 randomly displaced supercells, without the long-range forces of Born charges, which need a gap.", "In r²SCAN the crystal has no gap, or one of under 0.1 eV. Heat that electrons carry, which is most of a good metal's, is left out, and so is their scattering of phonons. In our test, InAs, InSb and black phosphorus, whose calculated gaps are under 0.1 eV, came within 13% of their measured conductivities. Cu, TiC and θ-TaN came within 15% of the lattice's part in published calculations that have that scattering, but W was 4 times as high. Al was about 2 to 3.5 times as high as published even without it. TiN, HfN, TaC and NbC, which were checked for their high values, were 4 to 9 times as high as published lattice parts.", "The strongest bonds set the cubic forces' share, which says little of a loosely held atom.", "The carriers' medians are weighted by the heat that each mode carries, and that of the free path needn't be the product of the other two. These medians follow whichever modes still carry the heat, so more scattering can raise them.", "Branches are counted from the lowest at each wavevector.", "The phonons' mesh has 1,573 wavevectors, and a listed mode's share of the heat is that of all its equivalent wavevectors together. The modes nearest Γ also stand for the longer waves that the mesh misses, so their shares, and those of the lowest frequencies, depend on the mesh. The four-phonon rates are sampled at random, so the lifetime and share of a mode that is scattered mostly that way can be far off.", "Tunnelling between branches is in the conductivity, and is left out of the shares of the heat and of the medians. Tunnelling isn't calculated again for any figure in grains, with one isotope or without four-phonon scattering.", "The grains' walls are taken to scatter every phonon.", "The heat capacity and the diffusivity too are the vibrations' alone.", "The supercells' electrons are smeared by 0.2 eV, which weakens any anomaly that comes from the Fermi surface.", "Wavevectors q are in the reciprocal axes of the conventional cell.", "The remaining notes are on the crystal's structure and ground state.", "A real form can lie above another if it is made at high pressure or temperature. DFT can also misrank two forms, as r²SCAN puts rutile above anatase, and hcp Co above bcc.", "r²SCAN can give a metal moments that are too large, or that the real one lacks, and can choose the wrong order.", "r²SCAN's large moments on Mn made several metals' volumes over 5% too large in our tests."], "caution": "Some of these results are doubtful; see the notes after them.", "structure": {"cell": {"a": 5.35, "c": 4.41}, "sites": [["Mn", "6h", 0.8339, 0.6678, 0.25], ["Ge", "2c", "1/3", "2/3", 0.25]], "relaxed_in": "r²SCAN", "starting_structure": "a calculated one from the Materials Project"}, "values": {"conductivity_W_per_m_K": 4.8, "conductivity_by_axis_W_per_m_K": {"a": 4.8, "b": 4.8, "c": 5.0}, "isotopically_pure_conductivity_W_per_m_K": 4.9, "conductivity_in_100_nm_grains_W_per_m_K": 4.5, "lattice_thermal_diffusivity_mm2_per_s": 1.6, "isochoric_heat_capacity_MJ_per_m3_K": 2.99, "heat_carriers": {"median_free_path_nm": 4.1, "median_speed_km_per_s": 2.2, "median_lifetime_ps": 2.0, "percent_of_heat_capacity_that_carries_half_the_heat": 10}, "frequency_below_which_heat_is_carried_cm-1": {"50%": 131, "90%": 200}, "percent_of_heat_by_frequency_cm-1": {"0 to 25": 4, "25 to 50": 11, "50 to 75": 10, "75 to 100": 10, "100 to 125": 13, "125 to 150": 15, "150 to 175": 14, "175 to 200": 15, "200 to 225": 7, "over 225": 3}, "percent_of_heat_by_branch": {"1": 13, "2": 12, "3": 16, "4": 5, "5": 5, "6": 4, "7 to 24": 45}, "modes_that_carry_the_most_heat": [{"branch": 3, "at": "q = (1/11, 0, 1/13)", "equivalent_wavevectors": 12, "frequency_cm-1": 39, "speed_km_per_s": 4.4, "lifetime_ps": 9.8, "percent_of_heat": 2.1}, {"branch": 3, "at": "q = (1/11, 0, 0)", "equivalent_wavevectors": 6, "frequency_cm-1": 31, "speed_km_per_s": 4.7, "lifetime_ps": 11, "percent_of_heat": 1.5}, {"branch": 1, "at": "q = (1/11, 0, 1/13)", "equivalent_wavevectors": 12, "frequency_cm-1": 25, "speed_km_per_s": 2.9, "lifetime_ps": 12, "percent_of_heat": 1.0}, {"branch": 2, "at": "q = (1/11, 0, 0)", "equivalent_wavevectors": 6, "frequency_cm-1": 20, "speed_km_per_s": 3.1, "lifetime_ps": 17, "percent_of_heat": 1.0}, {"branch": 3, "at": "q = (0, 0, 1/13)", "equivalent_wavevectors": 2, "frequency_cm-1": 28, "speed_km_per_s": 4.9, "lifetime_ps": 20, "percent_of_heat": 1.0}, {"branch": 1, "at": "q = (1/11, 0, 0)", "equivalent_wavevectors": 6, "frequency_cm-1": 17, "speed_km_per_s": 2.5, "lifetime_ps": 22, "percent_of_heat": 0.9}, {"branch": 2, "at": "q = (1/11, 0, 1/13)", "equivalent_wavevectors": 12, "frequency_cm-1": 26, "speed_km_per_s": 3.0, "lifetime_ps": 8.9, "percent_of_heat": 0.9}, {"branch": 3, "at": "q = (1/11, 0, 2/13)", "equivalent_wavevectors": 12, "frequency_cm-1": 62, "speed_km_per_s": 4.8, "lifetime_ps": 4.3, "percent_of_heat": 0.8}], "heat_capacity_weighted_anharmonic_linewidth_percent_of_frequency": 2.3, "cubic_forces_at_classical_thermal_displacements_percent_of_harmonic": 23, "four_phonon_percent_of_heat_carrying_phonons_scattering": 21, "tunnelling_percent_of_conductivity": 13}, "ground_state": {"method": "r²SCAN", "program": "dft", "energy_above_hull_meV_per_atom": 36, "magnetic_order": "ferrimagnetic"}, "notes_on_the_results": {"notes": ["The forces are those of the ferrimagnetic state that was calculated, at 0 K. Its spins then have less symmetry than the crystal, so the fit averages the force constants over their domains, and misses the harmonic forces by 13.5%. Heat that the spins carry is left out, and so is their scattering of phonons. That scattering would lower the lattice's part, above all where the spins are disordered.", "The conductivity would be 31% higher without four-phonon scattering, and 6% lower in the relaxation-time approximation.", "Our own correction for the longest sound waves, which phono3py's mesh samples poorly, gives 3% of the conductivity.", "A separate calculation of its harmonic spectrum, by frozen waves, found no imaginary mode at its own wavevectors.", "The remaining notes are on the crystal's structure and ground state.", "Another structure of this formula, one from our own calculations in space group I4/mmm, lies 29 meV per atom below the crystal.", "A non-collinear magnetic order, of which none was calculated, is likely to be lower.", "In its magnetic order, a distortion strains the crystal by up to 0.6% and shifts atoms by up to 0.06 Å, which is averaged out in the structure that is given."]}, "run_times": {"this_property": ["Drawing of randomly displaced supercells: 1 s on 4 vCPUs (AMD EPYC).", "r²SCAN single point, 82 runs (spin-polarised): from 38 s (24 atoms, 4×4×4 k-mesh) to 3.0 min (40 atoms, 50 k-points) on 16 vCPUs, summing to 1.7 h.", "phono3py and FourPhonon, phonon Boltzmann transport with three-phonon scattering and randomly sampled four-phonon processes, after a fit of force constants to given forces (8 atoms, 1,573 three-phonon q-points): 2.9 min on 16 vCPUs (AMD EPYC).", "Together these used 28 vCPU-hours."]}}